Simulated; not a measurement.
{"property": "capture of carriers at a defect's level", "host": "β-Si₃N₄", "formula": "Si3N4", "space_group": "P6_3/m", "defect": "C on a site of Si next to a vacancy of Si", "symbol": "C_Si–v_Si", "level": "(+1/0)", "series": ["Capture at the levels of C_Si–v_Si in β-Si₃N₄", "Capture at the (+1/0) level of C_Si in β-Si₃N₄, alone and with a neighbouring defect", "Capture at the (+1/0) level of v_Si in β-Si₃N₄, alone and with a neighbouring defect"], "method": "Every value is calculated by DFT, and not measured, in our plane-wave PAW DFT code. Each is under its method's name: the screened hybrid HSE06; DD-r²SCAN, which is r²SCAN with a share of 1/ε∞ = 0.248 of unscreened exact exchange; the middle-range hybrid HISS; or plain r²SCAN, whose gap is too narrow. The cell has 168 sites, on r²SCAN's lattice, with one mean-value k-point and smooth cutoffs centred on 480 eV (HSE06 and HISS) and 510 eV (DD-r²SCAN and r²SCAN). Each charge's start came from a search of many sites, shapes and spins in r²SCAN and HSE06, on an earlier build. HSE06 relaxed those starts. To find two states that a downhill path joins, one charge's structure is then given the other charge and relaxed. Each method relaxed both states at those spins, and followed each along the line through the minima, with closed shells kept unpolarised. Lower electronic states were searched for at both minima's structures, and not at the other points. The points take a looser SCF tolerance than the default, which moved a test's energy by under 0.2 meV. Where the carrier leaves its orbital on the defect, the difference of the two curves is extended as a straight line. Levels have Kumagai and Oba's correction (Phys. Rev. B 89, 195205), and count from that method's own band edges. The ions beyond the cell are added, as a second vibration that a point charge displaces, to the relaxation energies, Huang–Rhys factors, light, barriers and cross-sections. Cross-sections follow Alkauskas, Yan and Van de Walle (Phys. Rev. B 90, 075202), on each method's anharmonic curves. All take HSE06's electron–phonon coupling with the bands within 26 meV of the edge, uncorrected for the cell's charge, and a point charge's Sommerfeld factor at HSE06's harmonic mean mass. That analysis is by our own code. There is no spin–orbit coupling, dispersion term, vibrational entropy or narrowing of the gap by vibrations.", "lab_check": {"result": "This kind missed most of the marks that were set before it was compared with measurements. Only its levels passed. The figures are HSE06's, mostly for Si, Ge and GaN, and no gate oxide or silicon nitride was checked.", "levels": "Passed in HSE06 and DD-r²SCAN, and missed in the other two. 55 of 57 were found, and missed by 0.13 eV on average (10% of the gap), and by up to 0.67. DD-r²SCAN's missed by 0.13, HISS's by 0.18 and r²SCAN's by 0.28. Differences within a host missed by 0.14 eV, which is 90% of their mean size, though those over 0.2 eV had the right sign in 93% of pairs. The only three in oxides (Ga₂O₃ and ZnO) were all about 0.4 eV too shallow (34 to 71% of their depth). HSE06's gaps of GaN and AlN are 8% too narrow, and the other hybrids' 5 to 16% too wide. Oxides' gaps may be further off.", "relaxation_energies": "Missed. 20 were too large by 0.17 eV on average (53% of the measured mean), as an offset and not a factor, and the other hybrids' were larger still. In GaN about 0.07 eV of that comes from how the measured ones are defined. Changes within a host were good to 28%, and those over 0.1 eV had the right sign in 96% of pairs. Ten phonon energies were 37% too low, largely as they leave out the ions beyond the cell.", "light": "Missed. All 16 energies were too low, by 0.45 eV on average (17%; DD-r²SCAN's missed by 12% and HISS's by 11%) and by up to 1.3 in ZnO, though changes over 0.2 eV within a host all had the right sign. Ten widths in GaN were within 11% on average, but their order was unreliable.", "cross_sections": "Missed badly. 30 of 44 got a value. The 16 that release under three times their relaxation energy were off by a median factor of 10, and by up to 10⁵. The other 14 were off by a median factor of about 6,000, and by up to 10¹⁰ or more, nearly all too low, as were all 7 at attractive centres.", "barriers": "Missed. The cross-sections' own had a value for only 11, which missed by 0.02 eV on average, or as much as their size. Of the 16 classical barriers on the curves, 8 were under 0.1 eV, and the rest were 0.12 to 2.3 eV. So a high barrier or a small cross-section here doesn't show that the real capture is slow."}, "known_error": "A random sample, of 69 levels of 25 defects, was repeated in HSE06 in a cell about twice as large, at one k-point. In gaps over 2 eV the levels moved by 0.3% of the gap on average, the relaxation energies by 1.5% of their mean and the barriers by 5% of theirs. In narrower gaps those were 1.3%, 7% and 27%, the last mostly in a few cases. Cross-sections typically moved under twofold, but at worst by over 10⁵ (in Ge). By the later, fuller set of those repeats, about one in nine distances between the minima, and one in seven Huang–Rhys factors, moved by 10% or more. Searching 26 crossings in all coordinates changed their barriers by about 20% of their mean, and lowered 5 by over 0.1 eV. In a small cell, VASP's HSE06 repeated 172 sums of the two relaxation energies to 0.3% of their mean in the wider gaps, and to 0.5% in the narrower. In one more it ended in another electronic state, and was 55% higher. A barrier that rests on an extended curve is rough. Searching 61 defects again, with three times the random moves, found a lower state at 7 of their 183 stable charges (4%).", "definitions": "Q is the mass-weighted distance along the straight line from the higher charge's minimum (x = 0) to the lower's (x = 1). A charge's relaxation energy is its energy at the other's structure above its own minimum. Its phonon energy is from the cell's curvature along Q about that minimum, and its Huang–Rhys factor counts the phonons in its relaxation. A barrier on the curves is the least classical energy at which the two states meet, with the carrier at its band's edge. Tunnelling or a crossing off the line can make a real activation energy far lower, and a repulsive centre's field adds to it. Marcus's is (released − λ)²/4λ, for the mean relaxation energy λ, where the two are within twofold. A capture is inverted if it releases more than the final charge's relaxation energy. Light's energies are vertical ones, between the level and that band's edge. They're given where they lie in the gap and both charges keep the carrier on the defect, and don't show that it glows. A width is at half height, for a Gaussian. It takes one vibration along the line for all those in the cell, and so is narrower than they would give wherever soft and stiff ones both take part. A cross-section is for direct capture by many phonons alone, into one final structure, and is the coefficient over √(3kT/m), with the density-of-states mass. It leaves out capture through excited or hydrogen-like states, other vibrations, Auger capture and light, so a real one can be far larger. The carrier is taken to be in its band, though many oxides trap holes by themselves. A host's atom between the sites, with an empty site beside it, has sometimes just swung aside by about 1 Å, with its bonds whole. A small v is a vacancy.", "notes_with_values_in_HSE06_unless_they_name_another_method": ["Some of these results are doubtful; see the notes after them."], "band_gap_eV": {"HSE06": 5.77, "DD-r²SCAN": 6.95, "HISS": 6.62, "r²SCAN": 4.99}, "level_above_valence_band_eV": {"HSE06": 0.86, "DD-r²SCAN": 1.49, "HISS": 1.42, "r²SCAN": 0.26}, "distance_between_the_minima_u½Å": {"HSE06": 1.12, "DD-r²SCAN": 1.13, "HISS": 1.13, "r²SCAN": 1.06}, "longest_move_of_an_atom_Å": {"HSE06": 0.12, "DD-r²SCAN": 0.12, "HISS": 0.12, "r²SCAN": 0.12}, "part_of_each_relaxation_energy_from_ions_beyond_the_cell_eV": 0.21, "states": [{"charge": 1, "net_spin_μB": 3, "structure_in_HSE06": "One C lies 0.79 Å from a 4-fold site of Si, with 3 N at 1.28 to 1.43 Å. A 4-fold site of Si is empty, 3.08 Å from the C. Of the host's other atoms, these have drawn together: N–N from 2.91 to 1.37 Å.", "relaxation_is_a_rough_one_from_an_extended_curve_in": "r²SCAN", "relaxation_energy_eV": {"HSE06": 0.77, "DD-r²SCAN": 0.89, "HISS": 0.95, "r²SCAN": 0.57}, "phonon_energy_meV": {"HSE06": 62, "DD-r²SCAN": 67, "HISS": 69, "r²SCAN": 54}, "Huang_Rhys_factor": {"HSE06": 11.0, "DD-r²SCAN": 12.0, "HISS": 12.0, "r²SCAN": 8.4}}, {"charge": 0, "net_spin_μB": 2, "structure_in_HSE06": "One C lies 0.78 Å from a 4-fold site of Si, with 3 N at 1.28 to 1.43 Å. A 4-fold site of Si is empty, 3.08 Å from the C. Of the host's other atoms, these have drawn together: N–N from 2.91 to 1.37 Å.", "relaxation_energy_eV": {"HSE06": 0.79, "DD-r²SCAN": 0.91, "HISS": 0.96, "r²SCAN": 0.66}, "phonon_energy_meV": {"HSE06": 66, "DD-r²SCAN": 71, "HISS": 73, "r²SCAN": 59}, "Huang_Rhys_factor": {"HSE06": 10.0, "DD-r²SCAN": 12.0, "HISS": 12.0, "r²SCAN": 9.2}}], "electron_capture": {"reaction": "C_Si–v_Si(+1) + e⁻ → C_Si–v_Si(0)", "centre": "attractive", "energy_released_eV": {"HSE06": 4.91, "DD-r²SCAN": 5.46, "HISS": 5.2, "r²SCAN": 4.73}, "barrier_rests_on_an_extended_curve_in": "HSE06, DD-r²SCAN, HISS and r²SCAN", "barrier_on_the_curves_eV": {"HSE06": "over 2.5", "DD-r²SCAN": "over 2.5", "HISS": "over 2.5", "r²SCAN": "over 2.5"}, "Marcus's_barrier_eV": {"HSE06": "over 2.5", "DD-r²SCAN": "over 2.5", "HISS": "over 2.5", "r²SCAN": "over 2.5"}, "emitted_light_eV": {"HSE06": 4.12, "DD-r²SCAN": 4.55, "HISS": 4.24, "r²SCAN": 4.07}, "its_width_at_0_K_eV": {"HSE06": 0.57, "DD-r²SCAN": 0.62, "HISS": 0.65, "r²SCAN": 0.55}, "absorbed_light_that_frees_the_carrier_eV": {"HSE06": 5.68, "DD-r²SCAN": 6.35, "HISS": 6.15}, "doubts_on_the_cross_section": "In HSE06 the capture releases over three times its relaxation energy, where one vibration gives far too little, and other routes usually take over. An attractive centre often captures much faster through its hydrogen-like states.", "direct_multiphonon_cross_section_at_300_K_cm²": {"HSE06": "under 1e-24", "DD-r²SCAN": "under 1e-24", "HISS": "under 1e-24", "r²SCAN": "under 1e-24"}, "in_HSE06": {"coupling_eV_per_u½Å": 0.017, "coupling_taken_at": "C_Si–v_Si(0)", "Sommerfeld_factor_at_300_K": 14.0}}, "hole_capture": {"reaction": "C_Si–v_Si(0) + h⁺ → C_Si–v_Si(+1)", "centre": "neutral", "energy_released_eV": {"HSE06": 0.86, "DD-r²SCAN": 1.49, "HISS": 1.42, "r²SCAN": 0.26}, "barrier_rests_on_an_extended_curve_in": "HSE06, DD-r²SCAN and r²SCAN", "barrier_on_the_curves_eV": {"HSE06": 0.0, "HISS": 0.07, "r²SCAN": 0.04}, "Marcus's_barrier_eV": {"HSE06": 0.0, "DD-r²SCAN": 0.1, "HISS": 0.06, "r²SCAN": 0.05}, "emitted_light_eV": {"HSE06": 0.08, "DD-r²SCAN": 0.6, "HISS": 0.47}, "absorbed_light_that_frees_the_carrier_eV": {"HSE06": 1.64, "DD-r²SCAN": 2.4, "HISS": 2.39, "r²SCAN": 0.92}, "direct_multiphonon_cross_section_at_300_K_cm²": {"HSE06": 8.4e-15, "DD-r²SCAN": 1.4e-15, "HISS": 2.8e-15, "r²SCAN": 2.4e-15}, "its_range_among_the_hybrids_in_decades": 0.8, "in_HSE06": {"coupling_eV_per_u½Å": 0.054, "coupling_taken_at": "C_Si–v_Si(+1)", "Sommerfeld_factor_at_300_K": 1.0, "coefficient_at_300_K_cm³_per_s": 9.7e-08, "cross_section_cm²": {"150 K": 1.2e-14, "450 K": 6.6e-15}, "its_activation_energy_near_300_K_eV": -0.01}}, "agreement_between_methods": {"the_level_lies": {"in the gap's lower half": "HSE06, DD-r²SCAN, HISS and r²SCAN"}, "the_lower_barrier_on_the_curves_is": {"the hole's": "HSE06, DD-r²SCAN, HISS and r²SCAN"}, "the_electron's_capture_is": {"inverted": "HSE06, DD-r²SCAN, HISS and r²SCAN"}, "the_hole's_capture_is": {"inverted": "HSE06, DD-r²SCAN and HISS", "not inverted": "r²SCAN"}, "range_of_λ_among_the_hybrids_as_percent_of_its_mean": 20}, "atoms_in_HSE06": {"orbital_that_takes_the_carrier": "By Löwdin's projections at x = 0.5 and one k-point, which can make like atoms differ, it has 69% on N5 (mostly p), and 4% on the half of the atoms that is furthest from the defect.", "bonds_and_near_distances_that_change_most_Å_from_+1_to_0": ["N6–N5 3.675 → 3.578", "N5–Si2 1.720 → 1.638", "Si1–N5 1.704 → 1.631", "Si2–N8 1.723 → 1.763", "Si1–N10 1.741 → 1.778", "Si1–N7 1.735 → 1.767", "Si2–N9 1.747 → 1.778", "N1–N5 3.432 → 3.401"], "shortest_distances_between_a_vacancy's_neighbours_Å": ["N–N 2.98 → 2.98 (2.81 in the perfect crystal)", "N–N 3.00 → 3.00 (2.81 in the perfect crystal)", "N–N 3.14 → 3.13 (2.78 in the perfect crystal)", "N–N 3.27 → 3.26 (2.84 in the perfect crystal)", "N–N 3.43 → 3.40 (2.91 in the perfect crystal)", "N–N 3.68 → 3.58 (2.84 in the perfect crystal)"], "columns": "atom | place at x = 0, in Å from the defect's middle | move to x = 1, in Å | moments at x = 0 and 1, in μB | Bader charges likewise", "nearest_atoms": ["C1 | -0.34 0.19 1.49 | 0.00 0.00 0.00 | 0.01 0.00 | 1.54 1.54", "N1 | -0.13 0.77 0.37 | 0.00 0.00 0.01 | 0.04 0.03 | -1.70 -1.70", "N2 | -1.03 -1.06 1.50 | 0.00 0.00 0.00 | 0.00 0.00 | -1.90 -1.91", "N3 | 0.05 0.73 2.75 | 0.00 0.00 0.00 | 0.00 0.00 | -1.89 -1.90", "N4 | -1.02 -1.41 -1.50 | 0.01 0.01 -0.01 | 0.70 0.67 | -1.68 -1.71", "N5 | 0.25 0.81 -3.04 | 0.10 -0.02 0.05 | 0.74 0.07 | -1.66 -2.25", "N6 | 2.02 -1.43 -0.72 | 0.00 0.00 0.00 | 0.41 0.42 | -1.20 -1.19", "Si1 | 0.34 -0.19 -4.41 | 0.00 0.04 0.09 | 0.05 0.01 | 3.19 3.18", "Si2 | 0.14 2.52 -2.92 | -0.01 -0.11 -0.01 | 0.05 0.01 | 3.19 3.18", "N7 | 1.73 -1.21 -4.28 | 0.00 -0.02 -0.04 | 0.02 0.00 | -2.38 -2.39", "N8 | 1.73 3.18 -2.93 | -0.02 0.01 0.00 | 0.01 0.00 | -2.39 -2.39", "N9 | -0.71 2.95 -4.38 | 0.01 0.04 -0.01 | 0.05 0.00 | -2.36 -2.39", "N10 | 0.32 0.75 -5.88 | -0.01 0.00 0.02 | 0.00 0.00 | -2.40 -2.39"]}, "curves_in_HSE06": {"columns": "x | Q in u½Å | the cell's energy in eV above its own minimum, of C_Si–v_Si(+1) | of C_Si–v_Si(0). Brackets mark a point that the curve leaves out, as one charge's electrons are changing their state there or before it, and a dash one that wasn't obtained.", "points": ["-2.20 | -2.47 | 2.567 | –", "-1.58 | -1.77 | 1.383 | –", "-1.02 | -1.14 | 0.592 | (1.903)", "-0.49 | -0.55 | 0.139 | 1.207", "0.00 | 0.00 | 0.000 | 0.583", "0.25 | 0.28 | 0.037 | 0.339", "0.50 | 0.56 | 0.146 | 0.155", "0.75 | 0.84 | 0.325 | 0.040", "1.00 | 1.12 | 0.567 | 0.000", "1.47 | 1.65 | (1.093) | 0.148", "1.95 | 2.18 | (1.635) | 0.606", "2.43 | 2.72 | – | 1.401", "2.94 | 3.29 | – | 2.597"]}, "host_crystal": {"primitive_cell_Å": ["0.0000 0.0000 -2.9061", "3.8027 -6.5865 0.0000", "-7.6055 0.0000 0.0000"], "supercell_matrix": [[0, 2, 1], [0, 1, -1], [-4, -1, 0]], "nearest_image_Å": 13.2, "means_over_directions_in_r²SCAN": {"optical_permittivity": 4.02, "static_permittivity": 7.75, "mean_longitudinal_optical_phonon_meV": 130}, "masses_of_one_band_and_valley_in_HSE06": {"electron": {"density_of_states": 0.71, "harmonic_mean": 0.47}, "hole": {"density_of_states": 1.0, "harmonic_mean": 0.96}}}, "notes_on_the_results": {"notes_with_values_in_HSE06_unless_they_name_another_method": ["The search for starts, in HSE06 or r²SCAN, met a state well under its own lowest C_Si–v_Si(+1), at this charge or another, in which the host had rearranged further or another defect had formed. That state wasn't taken as a start.", "In the search for starts C_Si–v_Si(+1) had another spin within 0.1 eV, so its spin is undecided.", "In the search for starts C_Si–v_Si(0) had another spin within 0.1 eV, so its spin is undecided.", "In HSE06 and r²SCAN a second electron changes its orbital between the two states, so a real capture probably passes through an excited state."]}, "run_times": ["HSE06 relaxation and search for lower electronic states in our DFT code, 3 runs (167 atoms): 24 to 35 s each on one H100.", "HSE06 in our DFT code: both charges' relaxations, the points of both curves, and the searches for lower electronic states (167 atoms): 188 s on one H100.", "HSE06 relaxation of the perfect supercell, and band edges in the primitive cell, in our DFT code (168 atoms): 27 s on one H200.", "HSE06 electron–phonon couplings with the band edges in our DFT code (167 atoms): 135 s on one H100.", "DD-r²SCAN in our DFT code: both charges' relaxations, the points of both curves, and the searches for lower electronic states (167 atoms): 237 s on one H100.", "DD-r²SCAN relaxation of the perfect supercell, and band edges in the primitive cell, in our DFT code (168 atoms): 17 s on one H200.", "HISS in our DFT code: both charges' relaxations, the points of both curves, and the searches for lower electronic states (167 atoms): 265 s on one H100.", "HISS relaxation of the perfect supercell, and band edges in the primitive cell, in our DFT code (168 atoms): 37 s on one H200.", "r²SCAN in our DFT code: both charges' relaxations, the points of both curves, and the searches for lower electronic states (167 atoms): 847 s on 32 vCPUs (AMD EPYC 9755).", "r²SCAN relaxation of the perfect supercell, and band edges in the primitive cell, in our DFT code (168 atoms): 12 s on 32 vCPUs (AMD EPYC)."]}